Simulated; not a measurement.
{"formula": "TiNb3B4", "space_group": "Pmm2", "property": "relaxed structure and formation energy", "method": {"name": "r²SCAN", "program": "dft", "known_error": "On alloys and other crystals with few anions or none in our tests, it missed measured formation enthalpies by 0.05 eV per atom and volumes by 1.5% on average. Its competing phases and elements may have used any of our builds. Put on one zero, their energies agreed within 0.13 meV per atom in nine of ten, but about one magnetic run in fifty ended in another state."}, "notes": ["A learned potential took the relaxation's first steps, and DFT finished it. No distortion of lower symmetry was looked for, except any that an order of spins or orbitals brings, so the crystal may be unstable against one.", "The hull is built from a list of measured and predicted phases of these elements, in the same method. Most of those were relaxed by a learned potential and then loosely by DFT, which in a few left the potential's cell as it was.", "In our tests the cohesive energies of 22 transition metals missed by 0.4 eV per atom on average, and a compound carries its elements' errors in proportion.", "The states at the Fermi level are averaged over about 0.1 eV.", "A label such as Nb1 counts that element's sites, in the structure's order.", "The formation energy is relative to ω-Ti (lower in r²SCAN than its usual form), bcc Nb and α-rhombohedral B.", "Our list of phases has no other structure of this formula, so none was compared."], "values": {"formation_energy_eV_per_atom": -0.872, "energy_above_hull_meV_per_atom": 0, "cohesive_energy_eV_per_atom": 6.96, "band_gap_eV": 0.0, "states_at_fermi_level_per_eV_per_atom": 0.25, "unenhanced_sommerfeld_coefficient_mJ_per_K2_per_mol_of_atoms": 0.59, "density_g_per_cm3": 6.85, "volume_Å3_per_atom": 11.2, "magnetic_order": "none", "dimensions_of_bonding": 3, "is_polar": true, "nearest_neighbours_Å": {"B–B": 1.86, "Ti–B": 2.39, "Nb–B": 2.4}, "neighbours": {"Ti": "7 B (6 at 2.39 and 1 at 2.56 Å), 6 Nb (4 at 2.89 and 2 at 2.96 Å) and 4 Ti (2 at 3.14 and 2 at 3.28 Å)", "Nb1": "7 B (4 at 2.40, 2 at 2.43 and 1 at 2.62 Å) and 10 Nb at 2.92 to 3.28 Å", "Nb2": "7 B (4 at 2.40, 2 at 2.41 and 1 at 2.62 Å), 8 Nb (4 at 2.92, 2 at 3.14 and 2 at 3.28 Å) and 2 Ti at 2.96 Å", "Nb3": "7 B (4 at 2.40, 2 at 2.42 and 1 at 2.54 Å), 4 Ti at 2.89 Å and 6 Nb (2 at 3.00, 2 at 3.14 and 2 at 3.28 Å)", "B1": "2 B at 1.87 Å (114° apart), 6 Nb (4 at 2.40 and 2 at 2.43 Å) and 1 Ti at 2.56 Å", "B2": "2 B at 1.86 Å (115° apart), 2 Ti at 2.39 Å and 5 Nb (4 at 2.40 and 1 at 2.62 Å)", "B3": "2 B at 1.87 Å (114° apart) and 7 Nb (4 at 2.40, 2 at 2.42 and 1 at 2.62 Å)", "B4": "2 B at 1.86 Å (115° apart), 4 Ti at 2.39 Å and 3 Nb (2 at 2.41 and 1 at 2.54 Å)"}, "lowest_mixture_of_other_formulas": [{"formula": "NbB", "space_group": "Cmcm", "share_of_atoms": 0.5, "formation_energy_eV_per_atom": -0.851, "structure_is_from": "the Materials Project"}, {"formula": "TiNbB2", "space_group": "Amm2", "share_of_atoms": 0.5, "formation_energy_eV_per_atom": -0.88, "structure_is_from": "the Materials Project"}], "energy_above_that_mixture_meV_per_atom": -7}, "structure": {"cell": {"a": 3.136, "b": 3.281, "c": 8.707}, "sites": [["Ti", "1a", 0, 0, 0], ["Nb", "1b", 0, 0.5, 0.5], ["Nb", "1c", 0.5, 0, 0.2881], ["Nb", "1d", 0.5, 0.5, 0.7937], ["B", "1a", 0, 0, 0.7055], ["B", "1b", 0, 0.5, 0.199], ["B", "1c", 0.5, 0, 0.5892], ["B", "1d", 0.5, 0.5, 0.085]], "relaxed_in": "r²SCAN", "before_relaxation": {"source": "a guess, made by putting other elements into another crystal's structure, and relaxing or resizing it with learned potentials", "space_group": "Pmm2", "cell": {"a": 3.141, "b": 3.297, "c": 8.679}, "sites": [["Ti", "1a", 0, 0, 0], ["Nb", "1b", 0, 0.5, 0.4979], ["Nb", "1c", 0.5, 0, 0.2849], ["Nb", "1d", 0.5, 0.5, 0.7951], ["B", "1a", 0, 0, 0.703], ["B", "1b", 0, 0.5, 0.1973], ["B", "1c", 0.5, 0, 0.5863], ["B", "1d", 0.5, 0.5, 0.0825]]}}, "notes_on_the_results": {"notes": ["The relaxed crystal is itself among the listed phases, one built by analogy with a form of TiTa₃B₄.", "No lower state came from starting with parallel or opposed spins."]}, "run_times": {"relaxation_and_ground_state": ["The learned potential PET-MAD, first guess at the structure, which DFT may not use (8 atoms): 12 s on 4 vCPUs (AMD EPYC).", "r²SCAN single point, 14 runs: from 9 s (8 atoms, 336 k-points, light settings) to 38 s (16 atoms, 168 k-points, spin-polarised, light settings) on 4 vCPUs (AMD EPYC), summing to 3.9 min.", "r²SCAN single point, 2 runs (16 atoms, spin-polarised, light settings): 9 s (189 k-points) and 13 s (192 k-points) on 16 vCPUs (AMD EPYC).", "r²SCAN relaxation, 2 runs (8 atoms): 11 s (384 k-points, 6 steps) and 13 s (968 k-points, 4 steps) on 16 vCPUs (AMD EPYC).", "r²SCAN single point with band energies (8 atoms, 486 k-points, bands at 414 k-points): 13 s on 16 vCPUs (AMD EPYC).", "Together these used 32 vCPU-minutes."]}}